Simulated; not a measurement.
{"formula": "LaZn4Ga2", "space_group": "Cmmm", "property": "electric field gradients and quadrupole couplings", "method": {"name": "r²SCAN", "program": "dft", "known_error": "In our tests on 74 crystals, 83 quadrupole couplings of various elements lay typically 10% from the measured ones, and within 25% four times in five, though small ones can be far off."}, "notes": ["The gradients are for atoms at rest. Vzz is the tensor's principal value of largest size. A coupling is the size of eQVzz/h, for the isotope's tabulated quadrupole moment Q (Stone, IAEA, INDC(NDS)-0833, 2021). A site's number counts its element's sites in the structure's order."], "caution": "Some of these results are doubtful; see the notes after them.", "values": {"sites": {"La": {"Vzz_1e21_V_per_m2": 4.68, "asymmetry": 0.04, "isotope": "139La", "quadrupole_coupling_size_MHz": 23.3, "highest_NQR_line_MHz": 5.0}, "Zn1": {"Vzz_1e21_V_per_m2": -2.32, "asymmetry": 0.82, "isotope": "67Zn", "quadrupole_coupling_size_MHz": 6.86, "highest_NQR_line_MHz": 1.87}, "Zn2": {"Vzz_1e21_V_per_m2": 1.74, "asymmetry": 0.11, "isotope": "67Zn", "quadrupole_coupling_size_MHz": 5.15, "highest_NQR_line_MHz": 1.54}, "Ga": {"Vzz_1e21_V_per_m2": 4.02, "asymmetry": 0.2, "Vzz_axis": "along b (towards a neighbouring Ga)", "isotope": "69Ga", "quadrupole_coupling_size_MHz": 16.6, "highest_NQR_line_MHz": 8.37}}}, "structure": {"cell": {"a": 4.245, "b": 14.074, "c": 4.213}, "sites": [["La", "2a", 0, 0, 0], ["Zn", "4i", 0, 0.3065, 0], ["Zn", "4j", 0, 0.187, 0.5], ["Ga", "4j", 0, 0.4103, 0.5]], "relaxed_in": "r²SCAN", "starting_structure": "a calculated one from the Alexandria database"}, "ground_state": {"method": "r²SCAN", "program": "dft", "energy_above_hull_meV_per_atom": 57, "magnetic_order": "none"}, "notes_on_the_results": {"notes": ["By Löwdin's projections, Ga's p orbital along the axis of Vzz holds 0.94 electrons, and the two across it 1.03 each on average. These counts move charge from anions to cations, so they compare only between sites with like neighbours, and to about 0.03 electron. In our tests an imbalance of under 0.2 electron followed the gradient poorly.", "At La, Zn1 and Zn2, a coarser mesh of k-points may change the gradient by up to a quarter, or by 0.04 × 10²¹ V/m² where it is small.", "Where the asymmetry is near 1, Vzz's sign and axis say little."]}, "run_times": {"this_property": ["r²SCAN single point with electric field gradients, 2 runs (7 atoms): 12 s (1,500 k-points) and 25 s (3,234 k-points) on 16 vCPUs (AMD EPYC).", "r²SCAN single point (7 atoms, 672 k-points): 25 s on 4 vCPUs (AMD EPYC).", "Together these used 12 vCPU-minutes."]}}